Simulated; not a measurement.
{"formula": "ScZrFe10", "space_group": "Pmmm", "property": "magnetic ground state among collinear orders", "method": {"name": "r²SCAN", "program": "dft", "known_error": "On metals of V to Ni other than oxides and halides in our tests, it told rightly whether a magnet has a net moment or is an antiferromagnet in 82 of 96, made strong magnets' net moments 14% too large on average, and gave moments to 13 of 22 that have no magnetic order. Its competing phases and elements may have used any of our builds. Put on one zero, their energies agreed within 0.13 meV per atom in nine of ten, but about one magnetic run in fifty ended in another state."}, "notes": ["The moments are spins alone, and a site's is that within a sphere whose radius is about 0.4 of its atom's shortest bond.", "A label such as Fe1 counts that element's sites, in the structure's order.", "Moments that are too large can reverse the polarisation's sign, as they do in iron.", "r²SCAN puts the magnetic metals Cr, Fe and Co too low in energy beside many of their compounds, so one that has been made can seem unstable, most of all where that element is among its competing phases.", "In our tests r²SCAN made most magnetic metals' net moments too large, a few by over half. A weak moment can be several times too large, and even a large one may not be real."], "caution": "Some of these results are doubtful; see the notes after them.", "structure": {"cell": {"a": 3.982, "b": 4.915, "c": 8.513}, "sites": [["Sc", "1a", 0, 0, 0], ["Zr", "1g", 0, 0.5, 0.5], ["Fe", "1d", 0.5, 0, 0.5], ["Fe", "1f", 0.5, 0.5, 0], ["Fe", "2q", 0, 0, 0.3326], ["Fe", "2r", 0, 0.5, 0.166], ["Fe", "4v", 0.5, 0.2504, 0.2502]], "relaxed_in": "r²SCAN", "starting_structure": "a guess, made by putting other elements into a structure that a learned potential had relaxed, and scaling its cell"}, "values": {"magnetic_order": "ferrimagnetic", "kind_of_order_is_decided_in_this_method": true, "net_moment_μB_per_formula_unit": 22.88, "magnetisation_T": 1.6, "site_moments_μB": {"Sc": -0.51, "Zr": -0.67, "Fe1": 2.67, "Fe2": 2.64, "Fe3": 2.61, "Fe4": 2.61, "Fe5": 2.65}, "spin_polarisation_at_fermi_level_percent": -38, "list_of_orders": [{"order": "parallel spins on Fe1, Fe2, Fe3, Fe4 and Fe5 with Sc and Zr opposed", "energy_meV_per_magnetic_atom": 0}, {"order": "spins opposed in all of the Fe2–Fe4 pairs at 2.44 Å, none of the Fe4–Fe5 pairs at 2.45 Å, none of the Fe1–Fe3 pairs at 2.45 Å and none of the Fe4–Fe4 pairs at 2.83 Å", "energy_meV_per_magnetic_atom": 102}, {"order": "spins opposed in none of the Fe2–Fe4 pairs at 2.44 Å, none of the Fe4–Fe5 pairs at 2.45 Å, all of the Fe1–Fe3 pairs at 2.45 Å and none of the Fe4–Fe4 pairs at 2.83 Å", "energy_meV_per_magnetic_atom": 115}]}, "ground_state": {"method": "r²SCAN", "program": "dft", "energy_above_hull_meV_per_atom": 95}, "notes_on_the_results": {"notes": ["By their coarse meshes of k-points, the list's energies can be several meV off.", "The polarisation is averaged over about 0.1 eV, and is negative since it favours the minority spin.", "This is the lowest state found from 36 collinear starts. The list's distances and energies, per Fe, are from rougher runs with fewer k-points, on the structure relaxed from parallel spins. With the two compared states relaxed and with the full k-points, the best other state whose large spins aren't parallel lies 101 meV per Fe higher. The list leaves out further states, from +125 up."]}}